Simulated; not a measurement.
{"material": "amorphous Ti₁O₁.₄₅N₀.₃₆ on monolayer WS₂", "family": "amorphous insulators on monolayer channels", "design": {"channel": "WS2", "host": "Ti", "guest": null, "share": 0.3, "nitrogen": 0.2}, "what": "one periodic stack of amorphous Ti₁O₁.₄₅N₀.₃₆ and monolayer WS₂, with two interfaces", "formula": "Ti42W12H8N16O64S24", "method": "A stack is periodic, with one perfect trigonal prismatic sheet of 12 formula units between the two faces of a film of the insulator. The film was melted and quenched alone by the learned potential PET-MAD, with every mass set to 25 u, and four hydrogens on each face, which extra anions balance (two H₂O in an oxide). Restraints kept it within 21 Å, the anions apart, and each hydrogen on an anion near its face. That potential, with D3's dispersion, laid the sheet on the film and set the stack's height. Then r²SCAN+rVV10 relaxed its atoms for up to about eight steps at Γ, and r²SCAN at one other k-point lined up the sheet and the film's middle by the potentials at their atoms. The insulator's edges are medians over 6 cells of the glass alone, which PET-MAD quenched and r²SCAN relaxed. They are from PBE0 with 1/ε∞ of exact exchange, in one snapshot of PET-MAD's zero-point and 300 K vibrations. The sheet is cut from the 2H crystal, as r²SCAN+rVV10 relaxes that. Its edges are the free sheet's in HSE06, each moved as spin–orbit coupling moves r²SCAN's. The code is our DFT code, but for the crystal, the spin–orbit shifts and the glass's ε∞, which are VASP's.", "check_against_measurements": {"summary": "This method failed its check, against 20 barriers for holes by photoemission on MoS₂ and WS₂ of one or more layers. A change of insulator was 1.31 eV off (root mean square), where 0.5 was allowed and predicting no change gives 1.28. The values were 1.0 eV off, and the worst, one each of TiO₂ and ZnO, 2.5 eV. Three changes of channel on silica were 0.95 eV off, against 0.57. Six conduction edges by internal photoemission were from 0.4 eV too low to 1.4 eV too high. These figures are from before hydrogen was tethered to the anions in the melt. The channel's gap, which the barrier for electrons subtracts, is unchecked, as are the density, the permittivity and the bonds.", "properties": {}}, "caveats": ["The barriers rest on the dipoles of the film's faces, which the potential and the assumed amount of hydrogen set, and the standard errors leave that out. The potential feels no long-range field, and nothing keeps a film unpolarised. So a stack's barriers are for the film's middle, between faces whose own can differ by 2 eV. An insulator that is grown on a sheet may meet it quite differently, and its screening of the sheet's gap isn't included.", "A stack has a gap if r²SCAN gives it over 0.3 eV at its one k-point. The others are averaged in, and the mean is unsound if they are the majority.", "By our own rule, a cell is partly crystallised if its cations' strongest Bragg peak is over half a perfect crystal's. Glassy ones have 0.15 to 0.4 of it, and some lie between.", "The hybrid's gaps of these glasses can miss those of real films by about 2 eV either way. Silica's is 9.9 eV against a measured 8.9 (Afanas'ev and Stesmans, 2000).", "The quick quench leaves defects in some films, such as molecules of water, or silicon with under four anions."], "this_stack": {"electron_barrier_ev": -0.017, "hole_barrier_ev": 1.364, "r2scan_gap_at_one_k_point_ev": 1.703}, "mean_of_all_stacks": {"electron_barrier_ev": -0.058, "hole_barrier_ev": 1.405, "percent_with_a_gap": 100.0}, "partly_crystallised": false, "strongest_bragg_peak_of_the_cations": 0.196, "closest_pair_across_without_hydrogen": {"atoms": "S–O", "angstrom": 2.76}, "hydrogens_on_no_anion": 0, "oxygens_with_two_or_more_hydrogens": 1, "quench_ps": 14.4, "structure_from_learned_potential": {"lattice_angstrom": [[10.97, 0.0, 0.0], [-5.485, 9.5, 0.0], [0.0, 0.0, 22.446]], "sites_fractional": [["W", 0.1614, 0.6856, 0.0616], ["S", 0.8285, 0.353, 0.9907], ["S", 0.8297, 0.3535, 0.1286], ["W", 0.3281, 0.0191, 0.0622], ["S", 0.9954, 0.6883, 0.9926], ["S", 0.9941, 0.6847, 0.1315], ["W", 0.1615, 0.1868, 0.0627], ["S", 0.8292, 0.8515, 0.9929], ["S", 0.8269, 0.8524, 0.1318], ["W", 0.3284, 0.5188, 0.0616], ["S", 0.9952, 0.1843, 0.9918], ["S", 0.9932, 0.1861, 0.131], ["W", 0.493, 0.8504, 0.0613], ["S", 0.1625, 0.5197, 0.9915], ["S", 0.1608, 0.5182, 0.1306], ["W", 0.4945, 0.3524, 0.0616], ["S", 0.161, 0.0208, 0.9942], ["S", 0.162, 0.0201, 0.1324], ["W", 0.6609, 0.6856, 0.0619], ["S", 0.3274, 0.3517, 0.9922], ["S", 0.3287, 0.3536, 0.1318], ["W", 0.8287, 0.0186, 0.0617], ["S", 0.4947, 0.6851, 0.9917], ["S", 0.494, 0.6855, 0.1313], ["W", 0.6611, 0.1864, 0.0604], ["S", 0.3272, 0.8526, 0.9921], ["S", 0.328, 0.8517, 0.1313], ["W", 0.8279, 0.5196, 0.0608], ["S", 0.4931, 0.1848, 0.9918], ["S", 0.4959, 0.1863, 0.1309], ["W", 0.9947, 0.853, 0.0629], ["S", 0.6611, 0.5196, 0.9918], ["S", 0.6617, 0.5192, 0.131], ["W", 0.9953, 0.3519, 0.0604], ["S", 0.6608, 0.0182, 0.9924], ["S", 0.6602, 0.0181, 0.1296], ["Ti", 0.3275, 0.3789, 0.7829], ["O", 0.0356, 0.9019, 0.5523], ["N", 0.7714, 0.7602, 0.7755], ["Ti", 0.4353, 0.5363, 0.6354], ["Ti", 0.1634, 0.7794, 0.8359], ["O", 0.2206, 0.2022, 0.3052], ["Ti", 0.7334, 0.1611, 0.7569], ["Ti", 0.4078, 0.9154, 0.4896], ["N", 0.0164, 0.6859, 0.3261], ["O", 0.5319, 0.0447, 0.4363], ["Ti", 0.6875, 0.5652, 0.7571], ["O", 0.7699, 0.6137, 0.5944], ["Ti", 0.99, 0.115, 0.7067], ["O", 0.5444, 0.3244, 0.5206], ["O", 0.7729, 0.5282, 0.4887], ["O", 0.6954, 0.8909, 0.8724], ["Ti", 0.7378, 0.1533, 0.4069], ["O", 0.079, 0.4591, 0.5188], ["N", 0.9868, 0.6086, 0.5561], ["O", 0.7165, 0.298, 0.4456], ["O", 0.7883, 0.8083, 0.3665], ["O", 0.8242, 0.4637, 0.2585], ["O", 0.7848, 0.5016, 0.8116], ["O", 0.321, 0.0306, 0.5186], ["Ti", 0.9849, 0.1525, 0.4348], ["O", 0.5627, 0.1714, 0.7476], ["O", 0.8454, 0.0692, 0.7722], ["O", 0.3584, 0.7933, 0.3067], ["O", 0.4884, 0.5852, 0.5551], ["O", 0.1364, 0.1323, 0.6537], ["O", 0.352, 0.4882, 0.2756], ["O", 0.2744, 0.2348, 0.8369], ["O", 0.1522, 0.2989, 0.3984], ["O", 0.2923, 0.7705, 0.5758], ["O", 0.3805, 0.1421, 0.6542], ["Ti", 0.1139, 0.247, 0.5951], ["Ti", 0.2692, 0.1385, 0.3673], ["O", 0.1708, 0.9134, 0.8828], ["O", 0.5352, 0.0631, 0.5841], ["Ti", 0.3517, 0.6572, 0.7811], ["N", 0.2837, 0.0021, 0.7768], ["O", 0.3767, 0.8922, 0.6919], ["O", 0.6864, 0.0646, 0.6846], ["O", 0.0333, 0.7389, 0.7755], ["Ti", 0.1367, 0.5827, 0.5821], ["O", 0.562, 0.5284, 0.4524], ["O", 0.3391, 0.5242, 0.7145], ["Ti", 0.4281, 0.9634, 0.7705], ["Ti", 0.7129, 0.9069, 0.515], ["N", 0.5208, 0.8293, 0.5062], ["O", 0.5259, 0.7704, 0.6373], ["Ti", 0.4776, 0.6498, 0.469], ["O", 0.2985, 0.5371, 0.4683], ["O", 0.6087, 0.05, 0.8212], ["O", 0.7756, 0.0152, 0.4493], ["O", 0.4967, 0.4093, 0.6206], ["O", 0.0407, 0.3121, 0.2634], ["Ti", 0.8581, 0.5005, 0.6269], ["Ti", 0.8662, 0.1861, 0.2861], ["O", 0.1341, 0.2863, 0.747], ["Ti", 0.4471, 0.8807, 0.622], ["O", 0.8171, 0.332, 0.5669], ["Ti", 0.7114, 0.8974, 0.3186], ["Ti", 0.7707, 0.6882, 0.4225], ["Ti", 0.7421, 0.1641, 0.6117], ["N", 0.9315, 0.2804, 0.4497], ["O", 0.5788, 0.7573, 0.2773], ["O", 0.44, 0.2679, 0.3972], ["Ti", 0.8924, 0.4298, 0.4936], ["O", 0.3651, 0.5307, 0.8295], ["Ti", 0.4063, 0.6567, 0.3176], ["O", 0.6233, 0.0037, 0.3442], ["O", 0.7076, 0.1987, 0.2426], ["O", 0.2115, 0.5253, 0.353], ["O", 0.8521, 0.9109, 0.6757], ["Ti", 0.4171, 0.9291, 0.3628], ["O", 0.9648, 0.7622, 0.4458], ["Ti", 0.1284, 0.4272, 0.6936], ["Ti", 0.4224, 0.1824, 0.5696], ["O", 0.6061, 0.6257, 0.6886], ["Ti", 0.6145, 0.521, 0.5438], ["Ti", 0.0915, 0.7253, 0.403], ["O", 0.7275, 0.5117, 0.3747], ["N", 0.3399, 0.8017, 0.823], ["N", 0.7434, 0.752, 0.5005], ["O", 0.3174, 0.013, 0.3398], ["O", 0.6904, 0.3248, 0.6538], ["N", 0.973, 0.2356, 0.6481], ["N", 0.2262, 0.4448, 0.6158], ["O", 0.8902, 0.1086, 0.3563], ["Ti", 0.1949, 0.3601, 0.3108], ["Ti", 0.6588, 0.8072, 0.7019], ["O", 0.5, 0.7061, 0.3891], ["Ti", 0.1641, 0.046, 0.8313], ["O", 0.8052, 0.011, 0.2548], ["N", 0.0522, 0.9938, 0.7554], ["O", 0.0902, 0.8542, 0.6668], ["Ti", 0.2075, 0.0168, 0.699], ["Ti", 0.9079, 0.7216, 0.5325], ["O", 0.035, 0.5882, 0.861], ["O", 0.8162, 0.2929, 0.3421], ["O", 0.8744, 0.3397, 0.7589], ["Ti", 0.8721, 0.493, 0.3405], ["O", 0.1507, 0.5637, 0.7582], ["O", 0.5321, 0.8008, 0.7565], ["Ti", 0.9334, 0.8068, 0.7169], ["N", 0.2884, 0.8164, 0.428], ["O", 0.1293, 0.0555, 0.428], ["O", 0.9913, 0.0035, 0.8699], ["O", 0.2737, 0.2127, 0.5564], ["O", 0.039, 0.1447, 0.5187], ["Ti", 0.844, 0.9313, 0.8226], ["Ti", 0.6015, 0.3776, 0.4349], ["N", 0.0269, 0.5185, 0.658], ["N", 0.9986, 0.534, 0.4174], ["Ti", 0.9569, 0.5409, 0.7576], ["Ti", 0.1517, 0.0529, 0.5098], ["O", 0.7689, 0.0383, 0.575], ["Ti", 0.5322, 0.2835, 0.6962], ["Ti", 0.1273, 0.4521, 0.4288], ["N", 0.4986, 0.3942, 0.7521], ["N", 0.8353, 0.5849, 0.705], ["H", 0.0487, 0.744, 0.2882], ["H", 0.8618, 0.5398, 0.2303], ["H", 0.6684, 0.149, 0.2056], ["H", 0.7352, 0.301, 0.2401], ["H", 0.818, 0.5207, 0.8522], ["H", 0.0701, 0.5331, 0.8801], ["H", 0.6256, 0.9798, 0.8415], ["H", 0.7126, 0.9318, 0.9118]]}, "structure_after_r2scan": {"lattice_angstrom": [[10.97, 0.0, 0.0], [-5.485, 9.5, 0.0], [0.0, 0.0, 22.446]], "sites_fractional": [["W", 0.1577, 0.6976, 0.0594], ["S", 0.8244, 0.3652, 0.9882], ["S", 0.8253, 0.3658, 0.127], ["W", 0.3244, 0.0311, 0.06], ["S", 0.9915, 0.6999, 0.9898], ["S", 0.9907, 0.6968, 0.1296], ["W", 0.1577, 0.1987, 0.0608], ["S", 0.8254, 0.863, 0.9909], ["S", 0.8239, 0.8643, 0.1301], ["W", 0.3246, 0.5308, 0.0597], ["S", 0.9919, 0.197, 0.9893], ["S", 0.9893, 0.1982, 0.1294], ["W", 0.4892, 0.8622, 0.0593], ["S", 0.159, 0.5316, 0.9892], ["S", 0.1569, 0.5302, 0.1292], ["W", 0.4907, 0.3642, 0.0596], ["S", 0.158, 0.0338, 0.9918], ["S", 0.1585, 0.0318, 0.1308], ["W", 0.6571, 0.6974, 0.06], ["S", 0.3234, 0.3636, 0.9899], ["S", 0.3253, 0.3653, 0.1302], ["W", 0.8251, 0.0309, 0.0595], ["S", 0.4905, 0.6965, 0.9895], ["S", 0.4902, 0.6971, 0.1299], ["W", 0.6573, 0.1984, 0.0583], ["S", 0.3241, 0.8644, 0.9896], ["S", 0.3237, 0.8634, 0.1297], ["W", 0.8243, 0.532, 0.0586], ["S", 0.4891, 0.1973, 0.9891], ["S", 0.4919, 0.1982, 0.1294], ["W", 0.9918, 0.8653, 0.0606], ["S", 0.6565, 0.5313, 0.9893], ["S", 0.6578, 0.5307, 0.1294], ["W", 0.9913, 0.3643, 0.0584], ["S", 0.6568, 0.0302, 0.9897], ["S", 0.6563, 0.0295, 0.1276], ["Ti", 0.3259, 0.375, 0.7826], ["O", 0.0276, 0.8982, 0.5524], ["N", 0.7709, 0.7586, 0.7761], ["Ti", 0.4408, 0.5334, 0.6368], ["Ti", 0.1657, 0.7873, 0.8352], ["O", 0.2237, 0.1998, 0.3069], ["Ti", 0.7276, 0.1588, 0.7577], ["Ti", 0.4131, 0.9141, 0.4913], ["N", 0.0184, 0.6817, 0.327], ["O", 0.5356, 0.0386, 0.4364], ["Ti", 0.6856, 0.5616, 0.7587], ["O", 0.7716, 0.6084, 0.5954], ["Ti", 0.9878, 0.1056, 0.7081], ["O", 0.5418, 0.3126, 0.5209], ["O", 0.7725, 0.5217, 0.4909], ["O", 0.6865, 0.8856, 0.8716], ["Ti", 0.7405, 0.1484, 0.4063], ["O", 0.0796, 0.4521, 0.5189], ["N", 0.9903, 0.6086, 0.5561], ["O", 0.7191, 0.2952, 0.4439], ["O", 0.7976, 0.8101, 0.3652], ["O", 0.8216, 0.4659, 0.2603], ["O", 0.7774, 0.5006, 0.8171], ["O", 0.3126, 0.0249, 0.5119], ["Ti", 0.9879, 0.1509, 0.434], ["O", 0.5582, 0.167, 0.7473], ["O", 0.8437, 0.0679, 0.773], ["O", 0.366, 0.7895, 0.3092], ["O", 0.4943, 0.5804, 0.5574], ["O", 0.1371, 0.1264, 0.6568], ["O", 0.3622, 0.4861, 0.2781], ["O", 0.2745, 0.2318, 0.8367], ["O", 0.1561, 0.2982, 0.4], ["O", 0.296, 0.7675, 0.5749], ["O", 0.382, 0.1381, 0.6542], ["Ti", 0.1246, 0.2404, 0.5948], ["Ti", 0.2692, 0.1306, 0.3678], ["O", 0.1675, 0.9132, 0.8853], ["O", 0.5071, 0.044, 0.577], ["Ti", 0.3516, 0.6541, 0.7819], ["N", 0.274, 0.9884, 0.7793], ["O", 0.3747, 0.8929, 0.692], ["O", 0.6872, 0.0623, 0.6854], ["O", 0.0315, 0.7368, 0.7745], ["Ti", 0.1371, 0.5822, 0.5797], ["O", 0.56, 0.5182, 0.4557], ["O", 0.3403, 0.5275, 0.7153], ["Ti", 0.4263, 0.961, 0.7714], ["Ti", 0.717, 0.907, 0.5157], ["N", 0.5255, 0.8251, 0.5062], ["O", 0.5264, 0.7677, 0.6384], ["Ti", 0.4845, 0.6458, 0.4712], ["O", 0.3029, 0.5389, 0.4704], ["O", 0.6056, 0.0482, 0.8224], ["O", 0.7786, 0.0142, 0.4493], ["O", 0.5061, 0.4055, 0.6219], ["O", 0.0488, 0.3138, 0.2643], ["Ti", 0.8616, 0.4975, 0.6289], ["Ti", 0.8729, 0.1879, 0.285], ["O", 0.1346, 0.2849, 0.7466], ["Ti", 0.4468, 0.8789, 0.6224], ["O", 0.822, 0.3321, 0.5673], ["Ti", 0.7203, 0.8995, 0.3177], ["Ti", 0.7752, 0.6872, 0.4207], ["Ti", 0.7865, 0.1809, 0.6194], ["N", 0.9337, 0.2784, 0.4495], ["O", 0.5866, 0.7572, 0.2776], ["O", 0.4408, 0.2574, 0.3984], ["Ti", 0.8921, 0.422, 0.4934], ["O", 0.3652, 0.5269, 0.8294], ["Ti", 0.4172, 0.6552, 0.3192], ["O", 0.629, 0.0024, 0.3438], ["O", 0.7159, 0.2032, 0.2419], ["O", 0.2184, 0.5245, 0.3542], ["O", 0.8542, 0.9112, 0.677], ["Ti", 0.4191, 0.926, 0.3641], ["O", 0.9657, 0.7579, 0.4466], ["Ti", 0.1326, 0.4264, 0.6937], ["Ti", 0.4218, 0.1643, 0.5677], ["O", 0.6088, 0.6255, 0.6897], ["Ti", 0.6142, 0.5081, 0.5458], ["Ti", 0.0954, 0.7234, 0.4038], ["O", 0.7274, 0.5091, 0.3759], ["N", 0.3375, 0.7988, 0.8234], ["N", 0.7438, 0.7504, 0.4986], ["O", 0.3114, 0.0012, 0.3401], ["O", 0.7002, 0.3161, 0.6549], ["N", 0.9741, 0.2317, 0.6482], ["N", 0.2337, 0.433, 0.6176], ["O", 0.8943, 0.1082, 0.3561], ["Ti", 0.2021, 0.3606, 0.3123], ["Ti", 0.6584, 0.8071, 0.7025], ["O", 0.5094, 0.6987, 0.3908], ["Ti", 0.1587, 0.0444, 0.8336], ["O", 0.8127, 0.0129, 0.2539], ["N", 0.0502, 0.9898, 0.7567], ["O", 0.0875, 0.8505, 0.6667], ["Ti", 0.2096, 0.0109, 0.6989], ["Ti", 0.905, 0.7158, 0.5327], ["O", 0.031, 0.5844, 0.856], ["O", 0.8238, 0.2929, 0.342], ["O", 0.872, 0.3383, 0.7602], ["Ti", 0.8721, 0.4887, 0.3417], ["O", 0.1478, 0.5569, 0.7591], ["O", 0.5313, 0.7999, 0.757], ["Ti", 0.934, 0.8035, 0.7193], ["N", 0.2918, 0.8125, 0.4292], ["O", 0.1261, 0.0516, 0.4272], ["O", 0.9861, 0.0013, 0.8708], ["O", 0.2696, 0.2003, 0.5591], ["O", 0.0403, 0.1445, 0.5191], ["Ti", 0.8385, 0.929, 0.8233], ["Ti", 0.6018, 0.3733, 0.4354], ["N", 0.0319, 0.5127, 0.6544], ["N", 0.0019, 0.5327, 0.4181], ["Ti", 0.9538, 0.5355, 0.7678], ["Ti", 0.1479, 0.0465, 0.5094], ["O", 0.7624, 0.0375, 0.5759], ["Ti", 0.5368, 0.2854, 0.6933], ["Ti", 0.1336, 0.4516, 0.4299], ["N", 0.4949, 0.3889, 0.7498], ["N", 0.83, 0.573, 0.7091], ["H", 0.0436, 0.7401, 0.2891], ["H", 0.859, 0.5411, 0.2316], ["H", 0.675, 0.1542, 0.2049], ["H", 0.74, 0.3046, 0.2409], ["H", 0.7939, 0.5111, 0.8595], ["H", 0.0715, 0.5294, 0.8706], ["H", 0.6242, 0.9802, 0.8439], ["H", 0.7035, 0.9058, 0.9137]]}, "definitions": "The barrier for holes is the channel's valence edge less the insulator's, and that for electrons is the insulator's conduction edge less the channel's. By our own rule, the glass's valence edge passes over one filled level for every 20 anions, which in oxides usually puts it 0.2 to 0.7 eV under the highest, and with nitrogen can put it further. Its conduction edge passes over up to as many empty levels that are spread over fewer than ten atoms.", "run_times": ["r²SCAN and HSE06 on the channel in our DFT code, 2 runs (3 to 12 atoms): 22 to 28 s each on 16 vCPUs (AMD EPYC, Intel Xeon).", "melt, quench and vibrations of the glass with PET-MAD, 6 runs (107 atoms): 2,569 to 3,257 s each on 4 vCPUs (AMD EPYC).", "r²SCAN relaxation of the glass in our DFT code, 6 runs (107 atoms): 249 to 757 s each on 16 vCPUs (AMD EPYC).", "levels of the glass in our DFT code, once with HSE06 and twice with dielectric-dependent PBE0, 6 runs (107 atoms): 299 to 1,063 s each on 16 vCPUs (AMD EPYC, Intel Xeon).", "melt and quench of the film with PET-MAD, 16 runs (130 atoms): 1,856 to 2,684 s each on 4 vCPUs (AMD EPYC).", "relaxation of the sheet on the film with PET-MAD and D3, 16 runs (166 atoms): 508 to 703 s each on 4 vCPUs (AMD EPYC).", "r²SCAN+rVV10 relaxation of the stack in our DFT code, 16 runs (166 atoms): 76 to 157 s each on 16 vCPUs (AMD EPYC, Intel Xeon)."]}